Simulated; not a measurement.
{"material": "amorphous Ti₀.₉Hf₀.₁O₂ on monolayer MoS₂", "family": "amorphous insulators on monolayer channels", "design": {"channel": "MoS2", "host": "Ti", "guest": "Hf", "share": 0.1, "nitrogen": 0}, "what": "one periodic stack of amorphous Ti₀.₉Hf₀.₁O₂ and monolayer MoS₂, with two interfaces", "formula": "Hf4Mo12Ti34H8O80S24", "method": "A stack is periodic, with one perfect trigonal prismatic sheet of 12 formula units between the two faces of a film of the insulator. The film was melted and quenched alone by the learned potential PET-MAD, with every mass set to 25 u, and four hydrogens on each face, which extra anions balance (two H₂O in an oxide). Restraints kept it within 21 Å, the anions apart, and each hydrogen on an anion near its face. That potential, with D3's dispersion, laid the sheet on the film and set the stack's height. Then r²SCAN+rVV10 relaxed its atoms for up to about eight steps at Γ, and r²SCAN at one other k-point lined up the sheet and the film's middle by the potentials at their atoms. The insulator's edges are medians over 6 cells of the glass alone, which PET-MAD quenched and r²SCAN relaxed. They are from PBE0 with 1/ε∞ of exact exchange, in one snapshot of PET-MAD's zero-point and 300 K vibrations. The sheet is cut from the 2H crystal, as r²SCAN+rVV10 relaxes that. Its edges are the free sheet's in HSE06, each moved as spin–orbit coupling moves r²SCAN's. The code is our DFT code, but for the crystal, the spin–orbit shifts and the glass's ε∞, which are VASP's.", "check_against_measurements": {"summary": "This method failed its check, against 20 barriers for holes by photoemission on MoS₂ and WS₂ of one or more layers. A change of insulator was 1.31 eV off (root mean square), where 0.5 was allowed and predicting no change gives 1.28. The values were 1.0 eV off, and the worst, one each of TiO₂ and ZnO, 2.5 eV. Three changes of channel on silica were 0.95 eV off, against 0.57. Six conduction edges by internal photoemission were from 0.4 eV too low to 1.4 eV too high. These figures are from before hydrogen was tethered to the anions in the melt. The channel's gap, which the barrier for electrons subtracts, is unchecked, as are the density, the permittivity and the bonds.", "properties": {}}, "caveats": ["The barriers rest on the dipoles of the film's faces, which the potential and the assumed amount of hydrogen set, and the standard errors leave that out. The potential feels no long-range field, and nothing keeps a film unpolarised. So a stack's barriers are for the film's middle, between faces whose own can differ by 2 eV. An insulator that is grown on a sheet may meet it quite differently, and its screening of the sheet's gap isn't included.", "A stack has a gap if r²SCAN gives it over 0.3 eV at its one k-point. The others are averaged in, and the mean is unsound if they are the majority.", "By our own rule, a cell is partly crystallised if its cations' strongest Bragg peak is over half a perfect crystal's. Glassy ones have 0.15 to 0.4 of it, and some lie between.", "The hybrid's gaps of these glasses can miss those of real films by about 2 eV either way. Silica's is 9.9 eV against a measured 8.9 (Afanas'ev and Stesmans, 2000).", "The quick quench leaves defects in some films, such as molecules of water, or silicon with under four anions."], "against_photoemission": "This very pair wasn't compared. In the check's TiO₂ on monolayer MoS₂, the barrier for holes is within 0.1 eV of one group's measured value. In the check's TiO₂ on multilayer MoS₂, the barrier for holes is 2.49 eV above one group's measured value. Those two groups' measurements conflict by about 2.5 eV, once the calculated change with thickness is allowed for. This design may miss by another amount.", "this_stack": {"electron_barrier_ev": 0.618, "hole_barrier_ev": 1.966, "r2scan_gap_at_one_k_point_ev": 1.883}, "mean_of_all_stacks": {"electron_barrier_ev": 0.544, "hole_barrier_ev": 2.038, "percent_with_a_gap": 100.0}, "partly_crystallised": false, "strongest_bragg_peak_of_the_cations": 0.222, "closest_pair_across_without_hydrogen": {"atoms": "S–O", "angstrom": 2.92}, "hydrogens_on_no_anion": 0, "oxygens_with_two_or_more_hydrogens": 1, "quench_ps": 14.1, "structure_from_learned_potential": {"lattice_angstrom": [[11.0, 0.0, 0.0], [-5.5, 9.526, 0.0], [0.0, 0.0, 25.187]], "sites_fractional": [["Mo", 0.1747, 0.661, 0.06], ["S", 0.8413, 0.328, 0.9984], ["S", 0.8414, 0.3266, 0.1216], ["Mo", 0.3399, 0.9935, 0.0595], ["S", 0.0078, 0.6607, 0.9985], ["S", 0.0089, 0.6618, 0.122], ["Mo", 0.1735, 0.1603, 0.0603], ["S", 0.8407, 0.8276, 0.9984], ["S", 0.8412, 0.8282, 0.122], ["Mo", 0.3403, 0.4941, 0.0603], ["S", 0.0076, 0.1609, 0.9984], ["S", 0.007, 0.1609, 0.1217], ["Mo", 0.5074, 0.8278, 0.06], ["S", 0.1746, 0.4946, 0.9983], ["S", 0.1737, 0.4944, 0.1219], ["Mo", 0.507, 0.3265, 0.0602], ["S", 0.1736, 0.9945, 0.9982], ["S", 0.1744, 0.9943, 0.1218], ["Mo", 0.6744, 0.6615, 0.0603], ["S", 0.341, 0.3271, 0.9993], ["S", 0.3404, 0.3272, 0.1221], ["Mo", 0.8407, 0.9942, 0.0601], ["S", 0.5074, 0.6605, 0.9985], ["S", 0.5074, 0.6618, 0.1219], ["Mo", 0.674, 0.16, 0.0598], ["S", 0.341, 0.8272, 0.9981], ["S", 0.3409, 0.8282, 0.1215], ["Mo", 0.842, 0.4942, 0.0607], ["S", 0.5071, 0.161, 0.998], ["S", 0.506, 0.1588, 0.1211], ["Mo", 0.0078, 0.8278, 0.0601], ["S", 0.6761, 0.4948, 0.9997], ["S", 0.6733, 0.494, 0.1215], ["Mo", 0.0081, 0.3275, 0.0599], ["S", 0.6743, 0.9934, 0.9983], ["S", 0.6741, 0.9943, 0.1217], ["O", 0.7399, 0.1194, 0.7697], ["O", 0.0839, 0.1114, 0.6196], ["O", 0.7847, 0.6247, 0.5314], ["O", 0.3105, 0.7288, 0.5294], ["O", 0.6671, 0.3185, 0.2225], ["Ti", 0.3304, 0.7388, 0.3705], ["Ti", 0.7254, 0.3706, 0.3695], ["Hf", 0.5203, 0.9779, 0.4477], ["O", 0.0887, 0.764, 0.5239], ["O", 0.9504, 0.3237, 0.6547], ["O", 0.4317, 0.928, 0.358], ["Ti", 0.772, 0.6831, 0.6946], ["O", 0.6792, 0.9334, 0.4344], ["O", 0.1318, 0.428, 0.5632], ["O", 0.382, 0.3169, 0.7844], ["Ti", 0.1018, 0.7202, 0.6604], ["O", 0.1322, 0.1164, 0.285], ["O", 0.4934, 0.5904, 0.8301], ["Ti", 0.6506, 0.9233, 0.7271], ["O", 0.6706, 0.2285, 0.3178], ["O", 0.3492, 0.1902, 0.869], ["O", 0.2521, 0.4129, 0.6611], ["O", 0.3003, 0.1011, 0.3763], ["Ti", 0.4913, 0.118, 0.3424], ["O", 0.1432, 0.6792, 0.3676], ["O", 0.258, 0.387, 0.8866], ["O", 0.9349, 0.6763, 0.6854], ["O", 0.6506, 0.1142, 0.8822], ["Ti", 0.6128, 0.7424, 0.4481], ["O", 0.123, 0.4827, 0.456], ["O", 0.9745, 0.8108, 0.3285], ["O", 0.375, 0.2481, 0.4707], ["O", 0.417, 0.1057, 0.599], ["O", 0.3882, 0.8623, 0.6161], ["Ti", 0.7485, 0.4593, 0.5008], ["Ti", 0.7463, 0.771, 0.5781], ["O", 0.9009, 0.1619, 0.4643], ["O", 0.8122, 0.0759, 0.6854], ["O", 0.9054, 0.6056, 0.4455], ["Ti", 0.5742, 0.3393, 0.7316], ["Ti", 0.2734, 0.3412, 0.7266], ["Ti", 0.887, 0.0098, 0.4297], ["O", 0.5212, 0.5665, 0.4078], ["Ti", 0.349, 0.1241, 0.7973], ["O", 0.6025, 0.3204, 0.5358], ["O", 0.6995, 0.3095, 0.6968], ["O", 0.0746, 0.8527, 0.427], ["O", 0.3939, 0.9807, 0.8145], ["O", 0.4145, 0.6287, 0.6042], ["Ti", 0.4144, 0.4087, 0.853], ["O", 0.6536, 0.4221, 0.4362], ["O", 0.4269, 0.7533, 0.4304], ["O", 0.0766, 0.0756, 0.4434], ["O", 0.4004, 0.1376, 0.7169], ["O", 0.1745, 0.9757, 0.7896], ["O", 0.3961, 0.1315, 0.2822], ["O", 0.0746, 0.6015, 0.6049], ["O", 0.3193, 0.3546, 0.3668], ["O", 0.056, 0.6637, 0.7838], ["Hf", 0.1156, 0.5763, 0.5244], ["Ti", 0.5948, 0.0783, 0.8143], ["O", 0.5705, 0.8819, 0.7965], ["O", 0.2906, 0.7052, 0.799], ["O", 0.8896, 0.4141, 0.51], ["O", 0.653, 0.6196, 0.6329], ["Ti", 0.9946, 0.6966, 0.382], ["Ti", 0.2151, 0.8314, 0.7815], ["O", 0.2199, 0.0519, 0.5326], ["O", 0.8729, 0.3593, 0.3934], ["Ti", 0.9667, 0.9685, 0.307], ["O", 0.8235, 0.5519, 0.3405], ["Ti", 0.0662, 0.9698, 0.5826], ["Ti", 0.1166, 0.4547, 0.6317], ["Ti", 0.2268, 0.0538, 0.4438], ["O", 0.915, 0.8925, 0.5334], ["Ti", 0.4022, 0.0092, 0.6684], ["Hf", 0.9591, 0.0289, 0.6846], ["O", 0.583, 0.1604, 0.4121], ["O", 0.2659, 0.4817, 0.7641], ["O", 0.8941, 0.0275, 0.3586], ["O", 0.6845, 0.5362, 0.7387], ["Ti", 0.7997, 0.6771, 0.286], ["Ti", 0.4157, 0.2323, 0.5482], ["O", 0.1619, 0.8863, 0.6176], ["O", 0.1512, 0.5887, 0.6944], ["O", 0.8403, 0.8568, 0.2599], ["O", 0.9585, 0.3742, 0.7612], ["Ti", 0.8311, 0.2575, 0.7123], ["O", 0.6196, 0.6199, 0.3036], ["Ti", 0.4666, 0.3716, 0.4157], ["O", 0.5633, 0.437, 0.8939], ["O", 0.331, 0.9615, 0.4669], ["Ti", 0.4431, 0.6835, 0.7841], ["O", 0.5264, 0.3266, 0.353], ["Ti", 0.4419, 0.4926, 0.6301], ["O", 0.6698, 0.87, 0.6017], ["Ti", 0.3046, 0.2115, 0.3129], ["O", 0.526, 0.7296, 0.7184], ["O", 0.8053, 0.8011, 0.4396], ["O", 0.598, 0.7264, 0.5183], ["O", 0.2496, 0.8568, 0.7092], ["O", 0.5429, 0.9935, 0.6965], ["O", 0.401, 0.3712, 0.5763], ["O", 0.4494, 0.3865, 0.6898], ["Ti", 0.446, 0.5293, 0.3313], ["Ti", 0.1211, 0.5411, 0.7636], ["Hf", 0.3037, 0.912, 0.5485], ["O", 0.8973, 0.8539, 0.6313], ["O", 0.5716, 0.2365, 0.794], ["O", 0.3705, 0.6384, 0.3239], ["Ti", 0.4877, 0.8034, 0.5739], ["O", 0.5241, 0.9667, 0.5267], ["Ti", 0.945, 0.765, 0.4857], ["O", 0.3788, 0.3917, 0.2715], ["O", 0.8104, 0.5914, 0.2284], ["O", 0.1136, 0.1738, 0.7293], ["Ti", 0.9485, 0.3407, 0.4537], ["O", 0.805, 0.8547, 0.726], ["H", 0.7564, 0.4867, 0.2245], ["H", 0.439, 0.4133, 0.2411], ["H", 0.6801, 0.2837, 0.257], ["H", 0.5663, 0.2664, 0.2185], ["H", 0.6428, 0.5305, 0.8918], ["H", 0.745, 0.1794, 0.8934], ["H", 0.401, 0.1746, 0.8965], ["H", 0.1978, 0.2993, 0.9042]]}, "structure_after_r2scan": {"lattice_angstrom": [[11.0, 0.0, 0.0], [-5.5, 9.526, 0.0], [0.0, 0.0, 25.187]], "sites_fractional": [["Mo", 0.1855, 0.6363, 0.0619], ["S", 0.8526, 0.3029, 0.9996], ["S", 0.8522, 0.3021, 0.1236], ["Mo", 0.3515, 0.9691, 0.0614], ["S", 0.019, 0.6361, 0.9998], ["S", 0.019, 0.6364, 0.124], ["Mo", 0.1853, 0.1359, 0.062], ["S", 0.8525, 0.8031, 0.9992], ["S", 0.8517, 0.8028, 0.1235], ["Mo", 0.3522, 0.4698, 0.0617], ["S", 0.0196, 0.1366, 0.9996], ["S", 0.0184, 0.1356, 0.1239], ["Mo", 0.5187, 0.8029, 0.0615], ["S", 0.1854, 0.47, 0.0], ["S", 0.1856, 0.4695, 0.1239], ["Mo", 0.5188, 0.3027, 0.0612], ["S", 0.1849, 0.9694, 0.9997], ["S", 0.1852, 0.969, 0.1238], ["Mo", 0.6856, 0.6368, 0.0611], ["S", 0.3516, 0.3026, 1.0], ["S", 0.3529, 0.3032, 0.1239], ["Mo", 0.8522, 0.9695, 0.0614], ["S", 0.5181, 0.636, 0.9993], ["S", 0.5193, 0.6365, 0.1236], ["Mo", 0.6853, 0.136, 0.0614], ["S", 0.3517, 0.8024, 0.9995], ["S", 0.3525, 0.8033, 0.1236], ["Mo", 0.8529, 0.4696, 0.062], ["S", 0.518, 0.1359, 0.9992], ["S", 0.5179, 0.1352, 0.1231], ["Mo", 0.0184, 0.8026, 0.0617], ["S", 0.6876, 0.4697, 0.0], ["S", 0.6847, 0.4703, 0.1223], ["Mo", 0.0191, 0.3027, 0.0618], ["S", 0.6855, 0.9693, 0.9995], ["S", 0.6855, 0.9696, 0.1235], ["O", 0.7401, 0.1275, 0.7689], ["O", 0.0801, 0.1192, 0.6197], ["O", 0.7774, 0.6299, 0.5308], ["O", 0.3044, 0.7345, 0.5299], ["O", 0.6742, 0.3248, 0.222], ["Ti", 0.3242, 0.7436, 0.369], ["Ti", 0.7171, 0.3762, 0.3687], ["Hf", 0.5109, 0.9812, 0.4465], ["O", 0.0819, 0.7684, 0.5234], ["O", 0.948, 0.331, 0.6532], ["O", 0.4236, 0.933, 0.3577], ["Ti", 0.7704, 0.692, 0.694], ["O", 0.6699, 0.9369, 0.4342], ["O", 0.1309, 0.4362, 0.5631], ["O", 0.3857, 0.3264, 0.7841], ["Ti", 0.1005, 0.7282, 0.6598], ["O", 0.1267, 0.1209, 0.2843], ["O", 0.4963, 0.6008, 0.8299], ["Ti", 0.6502, 0.9328, 0.727], ["O", 0.6648, 0.233, 0.318], ["O", 0.3561, 0.2005, 0.8693], ["O", 0.2492, 0.4191, 0.6615], ["O", 0.2954, 0.1119, 0.3765], ["Ti", 0.485, 0.1234, 0.3419], ["O", 0.1354, 0.6805, 0.3665], ["O", 0.2556, 0.3881, 0.8837], ["O", 0.9342, 0.6856, 0.6851], ["O", 0.6509, 0.1217, 0.8825], ["Ti", 0.6055, 0.7463, 0.4477], ["O", 0.1153, 0.4882, 0.4559], ["O", 0.9686, 0.818, 0.3283], ["O", 0.3667, 0.2544, 0.4701], ["O", 0.4108, 0.1127, 0.5985], ["O", 0.3826, 0.8708, 0.616], ["Ti", 0.7428, 0.4668, 0.4993], ["Ti", 0.741, 0.7763, 0.5773], ["O", 0.8926, 0.167, 0.4637], ["O", 0.8131, 0.0841, 0.6855], ["O", 0.897, 0.6112, 0.4448], ["Ti", 0.5734, 0.3472, 0.7317], ["Ti", 0.2731, 0.3492, 0.7273], ["Ti", 0.8777, 0.0148, 0.4288], ["O", 0.5142, 0.572, 0.4067], ["Ti", 0.3519, 0.1336, 0.7982], ["O", 0.5947, 0.3247, 0.5333], ["O", 0.699, 0.3181, 0.6964], ["O", 0.0695, 0.8556, 0.4263], ["O", 0.3969, 0.9901, 0.8126], ["O", 0.4109, 0.6387, 0.6058], ["Ti", 0.4178, 0.4195, 0.8528], ["O", 0.6451, 0.4272, 0.435], ["O", 0.4158, 0.757, 0.4298], ["O", 0.0649, 0.0731, 0.4436], ["O", 0.4009, 0.1473, 0.717], ["O", 0.1759, 0.9857, 0.7909], ["O", 0.3912, 0.1375, 0.2817], ["O", 0.0699, 0.6072, 0.6047], ["O", 0.3144, 0.3619, 0.3648], ["O", 0.0576, 0.6734, 0.7835], ["Hf", 0.1103, 0.5817, 0.5245], ["Ti", 0.5974, 0.088, 0.8146], ["O", 0.5721, 0.891, 0.7967], ["O", 0.292, 0.7161, 0.7974], ["O", 0.8838, 0.4212, 0.5103], ["O", 0.6494, 0.6286, 0.6327], ["Ti", 0.9877, 0.7001, 0.3806], ["Ti", 0.2156, 0.8417, 0.781], ["O", 0.2135, 0.0587, 0.5318], ["O", 0.8651, 0.3664, 0.3937], ["Ti", 0.96, 0.9746, 0.306], ["O", 0.8188, 0.5585, 0.34], ["Ti", 0.06, 0.9768, 0.5824], ["Ti", 0.1152, 0.4627, 0.6317], ["Ti", 0.2211, 0.0606, 0.4437], ["O", 0.9092, 0.8975, 0.5329], ["Ti", 0.4019, 0.0188, 0.6679], ["Hf", 0.9586, 0.036, 0.6853], ["O", 0.5729, 0.1652, 0.4119], ["O", 0.2651, 0.4892, 0.7646], ["O", 0.8859, 0.0325, 0.3576], ["O", 0.6826, 0.545, 0.7377], ["Ti", 0.7969, 0.6834, 0.2848], ["Ti", 0.4095, 0.2395, 0.5477], ["O", 0.1545, 0.892, 0.6166], ["O", 0.1544, 0.5997, 0.694], ["O", 0.8351, 0.8624, 0.2589], ["O", 0.9587, 0.3839, 0.7602], ["Ti", 0.8313, 0.2667, 0.7119], ["O", 0.6161, 0.6231, 0.3028], ["Ti", 0.4581, 0.3759, 0.4145], ["O", 0.5635, 0.4462, 0.8953], ["O", 0.3227, 0.9661, 0.4665], ["Ti", 0.4451, 0.6942, 0.7844], ["O", 0.5205, 0.3339, 0.3515], ["Ti", 0.4373, 0.5001, 0.6304], ["O", 0.6658, 0.8783, 0.6001], ["Ti", 0.3005, 0.2193, 0.3108], ["O", 0.5256, 0.7383, 0.7183], ["O", 0.7976, 0.8064, 0.4393], ["O", 0.5912, 0.7302, 0.5179], ["O", 0.2478, 0.8683, 0.7082], ["O", 0.5418, 0.0012, 0.6964], ["O", 0.3986, 0.3814, 0.5757], ["O", 0.4482, 0.3962, 0.6896], ["Ti", 0.4419, 0.5359, 0.3296], ["Ti", 0.1228, 0.5505, 0.7633], ["Hf", 0.2969, 0.9174, 0.5478], ["O", 0.892, 0.8605, 0.6307], ["O", 0.5743, 0.246, 0.794], ["O", 0.37, 0.649, 0.3221], ["Ti", 0.483, 0.8117, 0.5739], ["O", 0.517, 0.972, 0.5258], ["Ti", 0.9415, 0.7729, 0.4842], ["O", 0.3717, 0.3982, 0.2699], ["O", 0.8111, 0.5974, 0.2282], ["O", 0.1131, 0.1815, 0.7295], ["Ti", 0.9402, 0.3467, 0.4536], ["O", 0.8044, 0.8623, 0.7262], ["H", 0.7589, 0.4921, 0.2243], ["H", 0.4217, 0.4181, 0.2367], ["H", 0.6828, 0.2873, 0.2565], ["H", 0.5738, 0.2779, 0.2168], ["H", 0.6447, 0.5392, 0.8952], ["H", 0.7419, 0.1757, 0.8988], ["H", 0.4159, 0.1942, 0.896], ["H", 0.2057, 0.3084, 0.907]]}, "definitions": "The barrier for holes is the channel's valence edge less the insulator's, and that for electrons is the insulator's conduction edge less the channel's. By our own rule, the glass's valence edge passes over one filled level for every 20 anions, which in oxides usually puts it 0.2 to 0.7 eV under the highest, and with nitrogen can put it further. Its conduction edge passes over up to as many empty levels that are spread over fewer than ten atoms.", "run_times": ["r²SCAN and HSE06 on the channel in our DFT code, 2 runs (3 to 12 atoms): 8 to 30 s each on 16 vCPUs (AMD EPYC, Intel Xeon).", "melt, quench and vibrations of the glass with PET-MAD, 6 runs (102 atoms): 2,514 to 2,715 s each on 4 vCPUs (AMD EPYC).", "r²SCAN relaxation of the glass in our DFT code, 6 runs (102 atoms): 183 to 696 s each on 16 vCPUs (AMD EPYC, Intel Xeon).", "levels of the glass in our DFT code, once with HSE06 and twice with dielectric-dependent PBE0, 6 runs (102 atoms): 294 to 531 s each on 16 vCPUs (AMD EPYC, Intel Xeon).", "melt and quench of the film with PET-MAD, 16 runs (126 atoms): 794 to 2,657 s each on 4 vCPUs (AMD EPYC, Intel Xeon).", "relaxation of the sheet on the film with PET-MAD and D3, 16 runs (162 atoms): 258 to 628 s each on 4 vCPUs (AMD EPYC, Intel Xeon).", "r²SCAN+rVV10 relaxation of the stack in our DFT code, 16 runs (162 atoms): 73 to 143 s each on 16 vCPUs (AMD EPYC, Intel Xeon)."]}